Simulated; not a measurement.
{"formula": "HfRh", "space_group": "Pm-3m", "property": "relaxed structure and ground state", "method": {"name": "BEEF-vdW", "program": "VASP 6.6.1", "in_general": "The crystal is relaxed with density functional theory in VASP, a plane-wave PAW code, using BEEF-vdW, a nonlocal van der Waals functional that was trained on molecules, solids and surfaces, with spin. DFT starts from a learned potential's guess (PET-MAD or PET-OMat) where that lies near the starting structure, and from the starting structure too where the guess goes far. A few collinear magnetic orders are tried wherever a moment survives, and the relaxation keeps the starting symmetry unless such an order lowers it. All this is at 0 K, for perfectly ordered crystals, without zero-point energy, spin–orbit coupling or a Hubbard U. VASP gives the energies, forces and stresses, and our own optimiser moves the atoms and the cell, with the stress corrected for the finite cutoff."}, "values": {"volume_Å3_per_atom": 17.62, "density_g_per_cm3": 13.26, "formation_energy_eV_per_atom": -0.838, "band_gap_eV": 0.0, "magnetic_order": "none"}, "structure": {"cell": {"a": 3.278}, "sites": [["Hf", "1a", 0, 0, 0], ["Rh", "1b", 0.5, 0.5, 0.5]], "relaxed_in": "BEEF-vdW", "starting_structure": "a measured one from the Crystallography Open Database", "before_relaxation": {"space_group": "Pm-3m", "cell": {"a": 3.227}, "sites": [["Hf", "1a", 0, 0, 0], ["Rh", "1b", 0.5, 0.5, 0.5]]}}, "measured": ["Measured at an unlisted temperature: a = 3.227 Å (Zeitschrift für Metallkunde 55, 704, 1964; COD 1522742). The relaxed volume is 4.8% larger."], "notes_on_the_results": {"notes": ["Relaxed HfRh: space group Pm-3m, 2 atoms in the primitive cell, 17.62 Å³ per atom, 13.26 g/cm³", "Neighbours: Hf has 8 Rh at 2.84 Å and 6 Hf at 3.28 Å. Rh has 8 Hf at 2.84 Å and 6 Rh at 3.28 Å.", "Formation energy: −0.838 eV per atom, from hcp Hf (space group P6_3/mmc) and fcc Rh (space group Fm-3m).", "Magnetism: no moments. No lower state came from starting with parallel or opposed spins.", "Band gap (BEEF-vdW): none, so it is a metal. The density of states at the Fermi level, averaged over about 0.1 eV, is 0.96 per eV per atom."]}, "run_times": {"this_calculation": ["VASP, BEEF-vdW single point, 7 runs (light settings): from 10 s (2 atoms, 1,024 k-points) to 1.9 min (4 atoms, 512 k-points, spin-polarised) on 16 vCPUs, summing to 4.8 min.", "The learned potential PET-OMat, finite-difference Hessian to precondition DFT's relaxation, 2 runs (2 atoms): 8 s each on 4 vCPUs (AMD EPYC).", "VASP, BEEF-vdW relaxation, 2 runs (2 atoms, 3 steps): 29 s (1,372 k-points) and 56 s (3,456 k-points) on 16 vCPUs (Intel Xeon).", "VASP, BEEF-vdW single point with band energies (2 atoms, 1,372 k-points, bands at 140 k-points): 21 s on 16 vCPUs (Intel Xeon).", "Together these used 1.8 vCPU-hours."]}}